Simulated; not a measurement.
{"formula": "Cs3RuO3", "space_group": "Cmcm", "property": "magnetic ground state among collinear orders", "method": {"name": "r²SCAN+rVV10", "program": "dft", "known_error": "On insulators without a U in our tests, it told rightly whether a magnet has a net moment or is an antiferromagnet in 124 of 135, missed measured ordered moments by 0.4 μB on average, and gave an order to 9 of 22 that really have none. Its competing phases and elements may have used any of our builds. Put on one zero, their energies agreed within 0.13 meV per atom in nine of ten, but about one magnetic run in fifty ended in another state."}, "notes": ["The moments are spins alone, and a site's is that within a sphere whose radius is about 0.4 of its atom's shortest bond. That holds only a third to three quarters of a 4d or 5d ion's spin.", "A label such as O2 counts that element's sites, in the structure's order.", "Without a U, the gap in r²SCAN+rVV10 of a compound with moments on an open d shell can be several times too narrow."], "caution": "Some of these results are doubtful; see the notes after them.", "values": {"magnetic_order": "antiferromagnetic", "kind_of_order_is_decided_in_this_method": true, "net_moment_μB_per_formula_unit": 0.0, "site_moments_μB": {"Ru": [0.49, -0.49], "O2": [0.12, -0.12]}, "list_of_orders": [{"order": "the ground state's order (spins opposed in half of the Ru–Ru pairs at 5.75 Å and half at 5.82 Å)", "energy_meV_per_magnetic_atom": -1.2}, {"order": "spins opposed in all of the Ru–Ru pairs at 5.75 Å and all at 5.82 Å", "energy_meV_per_magnetic_atom": -0.9}, {"order": "spins opposed in none of the Ru–Ru pairs at 5.75 Å and all at 5.82 Å", "energy_meV_per_magnetic_atom": -0.7}, {"order": "spins opposed in all of the Ru–Ru pairs at 5.75 Å and half at 5.82 Å", "energy_meV_per_magnetic_atom": -0.5}, {"order": "parallel spins", "energy_meV_per_magnetic_atom": 0}]}, "structure": {"cell": {"a": 9.69, "b": 11.914, "c": 6.077}, "sites": [["Cs", "4c", 0, 0.1097, 0.25], ["Cs", "8g", 0.1984, 0.3882, 0.25], ["Ru", "4c", 0, 0.7047, 0.25], ["O", "4c", 0, 0.8617, 0.25], ["O", "8g", 0.1708, 0.6443, 0.25]], "relaxed_in": "r²SCAN+rVV10", "starting_structure": "a calculated one from the Alexandria database"}, "ground_state": {"method": "r²SCAN+rVV10", "program": "dft", "energy_above_hull_meV_per_atom": 0}, "notes_on_the_results": {"notes": ["By their coarse meshes of k-points, the list's energies can be several meV off.", "The crystal's relaxation began in space group P2_1/m with 14 atoms in the primitive cell, and ended within 0.03 Å of the higher symmetry of space group Cmcm.", "An estimate puts this formula's other structure higher. It rests on a stored DFT result in the DFT code's r²SCAN, shifted by a fit to the scale of the DFT code's r²SCAN+rVV10. Only the shift depends on a structure that a learned potential relaxed.", "Spins are opposed in half of the Ru–Ru pairs at 5.75 Å and in half at 5.82 Å. The spins form alternating (1 −1 1) layers, 4.7 Å apart.", "This is the lowest state found from eight collinear starts. The list's distances and energies, per Ru, are from rougher runs with fewer k-points, on the structure relaxed from parallel spins. With the two compared states relaxed and with the full k-points, this state lies 1.2 meV per Ru below parallel spins. The list leaves out further states, from −0.4 up.", "The ground state leaves out spin–orbit coupling, which is strong on Ru, and can change or remove the moments, and with them the order and any gap."]}}